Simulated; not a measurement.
{"formula": "Mg3Au2Zn3", "space_group": "Cmcm", "property": "electric field gradients and quadrupole couplings", "method": {"name": "r²SCAN", "program": "dft", "known_error": "These runs use's own PAW data, which differ from the ground state's."}, "notes": ["The gradients are for atoms at rest. Vzz is the tensor's principal value of largest size. A coupling is the size of eQVzz/h, for the isotope's tabulated quadrupole moment Q (Stone, IAEA, INDC(NDS)-0833, 2021). A site's number counts its element's sites in the structure's order.", "Spin–orbit coupling is left out, which can move the gradients at and beside Au. In our tests it moved some heavy elements' by next to nothing, and Bi's in Bi₂Se₃ by over half."], "caution": "Some of these results are doubtful; see the notes after them.", "values": {"sites": {"Mg1": {"Vzz_1e21_V_per_m2": 0.23, "asymmetry": 0.32, "isotope": "25Mg", "quadrupole_coupling_size_MHz": 1.12, "highest_NQR_line_MHz": 0.329}, "Mg2": {"Vzz_1e21_V_per_m2": -1.0, "asymmetry": 0.69, "isotope": "25Mg", "quadrupole_coupling_size_MHz": 4.82, "highest_NQR_line_MHz": 1.34}, "Au": {"Vzz_1e21_V_per_m2": -15.1, "asymmetry": 0.99, "isotope": "197Au", "quadrupole_coupling_size_MHz": 200, "highest_NQR_line_MHz": 115}, "Zn1": {"Vzz_1e21_V_per_m2": 7.45, "asymmetry": 0.48, "isotope": "67Zn", "quadrupole_coupling_size_MHz": 22.0, "highest_NQR_line_MHz": 6.33}, "Zn2": {"Vzz_1e21_V_per_m2": -3.38, "asymmetry": 0.71, "isotope": "67Zn", "quadrupole_coupling_size_MHz": 9.97, "highest_NQR_line_MHz": 2.77}}}, "structure": {"cell": {"a": 3.181, "b": 10.209, "c": 17.127}, "sites": [["Mg", "4c", 0, 0.1491, 0.25], ["Mg", "8f", 0, 0.4653, 0.1183], ["Au", "8f", 0, 0.2612, 0.6227], ["Zn", "4c", 0, 0.8809, 0.25], ["Zn", "8f", 0, 0.1314, 0.014]], "relaxed_in": "r²SCAN", "starting_structure": "a calculated one from the Alexandria database"}, "ground_state": {"method": "r²SCAN", "program": "dft", "energy_above_hull_meV_per_atom": 62, "magnetic_order": "none"}, "notes_on_the_results": {"notes": ["By Löwdin's projections in the DFT code, Au's d orbitals hold 9.81 electrons, and dxy + dx²−y² − (dxz + dyz)/2 − dz² is +0.02, with z along the axis of Vzz. These counts move charge from anions to cations, so they compare only between sites with like neighbours, and to about 0.03 electron. A positive imbalance makes Vzz more positive, but uneven p orbitals, which aren't counted, often outweigh it.", "The gradient at Au is less sure than the known error says. Those of linear gold(I) were 11 to 38% too small, and those of square-planar gold(III) up to 1.9 mm/s off, most of all where the measured one is near zero.", "At Mg1, Mg2, Zn1 and Zn2, a coarser mesh of k-points may change the gradient by up to a quarter, or by 0.04 × 10²¹ V/m² where it is small.", "Where the asymmetry is near 1, Vzz's sign and axis say little."]}, "run_times": {"this_property": ["r²SCAN single point with electric field gradients (16 atoms, 640 k-points): 2.3 min on 4 vCPUs (Intel Xeon).", "r²SCAN single point with electric field gradients on a coarser k-mesh as a check (16 atoms, 441 k-points): 28 s on 4 vCPUs (AMD EPYC).", "r²SCAN single point (16 atoms, 300 k-points): 23 s on 16 vCPUs (AMD EPYC).", "Together these used 17 vCPU-minutes."]}}